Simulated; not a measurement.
{"formula": "ScVO4", "space_group": "I4_1/a", "property": "point defect", "of": {"defect": "Sc on V's site"}, "method": {"name": "r²SCAN supercell at one k-point, searched from several starting structures in PBEsol, relaxed in VASP, given its energies by single points in our DFT code, corrected for its size, and set against HSE06's band edges", "program": "VASP 6.6.1 for the supercells' structures, with our DFT code for their energies, our DFT code for the band edges and the permittivity, and pydefect 0.10.1 for the correction", "known_error": "This sort of defect wasn't checked systematically, but donors' levels deeper than 0.1 eV were 0.4 eV from measured ones on average, and anion vacancies' 0.6 eV; formation energies were 0.5 eV off for Schottky and Frenkel pairs, nearly all in halides, and a like calculation of neutral oxygen vacancies was 0.8 eV off. All those tests but the oxygen vacancies' had VASP's energies for the supercells, and not our DFT code's. The cells weren't relaxed again in our DFT code, which would usually change the energies only slightly."}, "notes": ["Charges from +2 to −2 were calculated, in a supercell of 96 atoms whose images lie 9.7 Å apart. There, at one mean-value k-point, away from Γ, VASP relaxed 14 defect structures with PBEsol, and then, with r²SCAN, the best at each charge that the defect held. A relaxation stops, often at its first step in the second functional, once it is predicted to gain under 4 meV more in the first or 8 meV in the second, and that gain is counted. One that runs out of steps may have up to 50 meV left. The size correction (after Kumagai and Oba) uses a static permittivity of 16 to 25 by axis.", "Where Sc has a partly filled d or f shell, its levels are less sure, since r²SCAN misplaces such a shell.", "This Sc has no valence electron left to give once the defect's charge is −2, so at 0 the further holes are on the host's atoms, some of which may have formed a new bond. Only the nearest neighbours are listed, so longer bonds may be left out. In such a compound of V, HSE06's gap may be too wide as well as too narrow, and the levels' depths err with it. The edges' error also passes into the formation energies of charged states, and of those with a shallow or localised carrier.", "The remaining notes are on the crystal's structure and ground state.", "In our tests on thirteen oxides of pentavalent V, the gap in r²SCAN was from 13% narrower than the measured one to 30% wider, and more often wider."], "values": {"host_band_gap_eV": 3.98, "stable_charges": [0, -2], "further_charges_may_be_stable": true, "transition_levels": [{"charges": "0/-2", "above_valence_band_eV": 1.33, "below_conduction_band_eV": 2.65}], "formation_energy_with_fermi_level_at_valence_band_top_eV": {"0": null, "-2": 6.33}, "formation_energy_with_fermi_level_in_mid_gap_eV": 2.35, "growth_for_these_energies": {"favours_the_defect": "most", "chemical_potentials_from_elements_at_0_K_eV": {"Sc": -7.99, "V": -6.29}, "in_equilibrium_with": ["O₂ gas at 1000 K and 1 bar", "solid Sc₂O₃ from the Materials Project"]}, "opposite_growth": {"chemical_potentials_from_elements_at_0_K_eV": {"Sc": -6.91, "V": -3.98}, "in_equilibrium_with": ["solid V₉O₁₇", "solid V₆O₁₃ from the Materials Project"], "adds_to_formation_energy_eV": 1.23}}, "structure": {"origin_choice": 2, "cell": {"a": 4.851, "c": 10.621}, "sites": [["Sc", "4a", 0, 0.25, 0.125], ["V", "4b", 0, 0.25, 0.625], ["O", "16f", 0.1617, 0.0111, 0.2928]], "relaxed_in": "r²SCAN", "starting_structure": "a calculated one from the Open Quantum Materials Database"}, "ground_state": {"method": "r²SCAN", "program": "our DFT code", "energy_above_hull_meV_per_atom": 24, "magnetic_order": "none"}, "notes_on_the_results": {"notes": ["Aligned by the mean electrostatic potential, HSE06's valence-band top lies 0.66 eV below r²SCAN's, and its conduction-band bottom 0.58 eV above r²SCAN's, whose gap is 2.74 eV with the supercell's settings. Unless it is said below, a deep level stays put while those edges move, so its depth changes by that edge's shift.", "The formation energies and levels are from single points in our DFT code with r²SCAN, at the same k-point, on the structures that VASP relaxed: the perfect cell's and the defect's at charges of +2, +1, 0, −1 and −2, and also as the trapped hole distorts it. The elements' energies are our DFT code's too, as the chemical potentials are. The structures, the spins, the orbitals that decide which states count and the relaxation that follows a capture are VASP's. So are r²SCAN's own gap and band edges above.", "The level (0/−2) takes more than one electron at once (negative U), and there the charge −1 lies 0.19 eV higher with its hole self-trapped (and its self-interaction taken out).", "At a charge of −2, it has 4 O at 2.00 Å, where V had 4 O at 1.73 Å. At a charge of 0, it has 6 O at 1.92 to 2.26 Å, where V had 4 O at 1.73 Å, and lies 0.4 Å off the site, and one O atom has moved 1.2 Å off its site. At a charge of +1, with one unpaired electron and 69% of the atoms' spin on two O, it has 6 O at 1.89 to 2.23 Å, where V had 4 O at 1.73 Å, and lies 0.4 Å off the site, and one O atom has moved 1.2 Å off its site.", "The following capture's numbers are only for information, and aren't settled, since one of its two states is never stable. At a charge of −1 the defect can capture an electron from the conduction-band bottom, which frees 2.84 eV. The atoms then move, by 2.9 amu^½ Å in mass-weighted distance, and give 0.94 eV to phonons, so the emission peaks at 1.90 eV. Of that relaxation, 0.28 eV is the correction for the cell's size, mostly for the ions' polarisation beyond it. The motion and its forces are only those within the cell. By the forces that set off that motion, the phonons' mean energy is 59 meV, and so the Huang–Rhys factor is 16. That makes the band 0.55 eV wide at half its height in the cold, and 0.61 eV at 300 K. The two states' parabolas cross 0.96 eV up, which is the classical barrier to capture without light. Any error in HSE06's gap passes into these energies. This capture is at the level (−1/−2), 1.14 eV above the valence-band top and 2.84 eV below the conduction-band bottom. That isn't among the levels above, since the state at a charge of −1 misses being stable by 0.19 eV where it comes nearest. In that state the hole traps itself. 62% of its orbital is on one O, with 13% on another O nearby. The first O's 3 bonds to Sc, of 2.00 to 2.13 Å, lengthen by 0.07 Å, and its bond to V, of 2.32 Å, lengthens by 0.34 Å. The O moves 0.22 Å relative to those neighbours.", "At a charge of +1, but for the move of the valence-band top to HSE06's, holes are bound hardly more deeply than in the perfect crystal, if at all, and may lie on the host. So that charge isn't counted. Whether a charge more positive than 0 is stable isn't known, since that turns on an energy that this method can't give.", "With the Fermi level at the valence-band top, the formation energy is 5.18 eV at a charge of −1. By these runs that charge is never stable.", "O₂ is taken as no richer than at 1000 K and 1 bar, and all else is at 0 K. With the Fermi level near enough to the conduction-band bottom its energy is below zero, so it would form until it had pushed the Fermi level back.", "With two or more holes, this defect may have a lower structure than the search found, since two O atoms can then bond, and not every pair was tried. So the values that this is likeliest to change aren't given, and the others are for the structures that were found.", "The remaining notes are on the crystal's structure and ground state.", "The crystal lies 24 meV per atom above another structure of this formula, a measured one (COD 4501809) in space group I4_1/amd."]}, "run_times": {"this_property": ["Our DFT code, r²SCAN single point, 8 runs: from 4 s (12 atoms, 75 k-points) to 80 s (96 atoms, 1 k-point, spin-polarised, charged cell) on 4 vCPUs, summing to 6.2 min.", "Our DFT code, HSE06 single point with band energies (12 atoms, 75 k-points, bands at 1 k-point): 24 s on 16 vCPUs (AMD EPYC).", "Our DFT code, r²SCAN single point with band energies, 2 runs (12 atoms, 147 k-points): 5 s (bands at 18 k-points) and 6 s (bands at 4 k-points) on 4 vCPUs.", "Our DFT code, r²SCAN DFPT Γ-point phonons, permittivity and Born charges with their ground state (12 atoms, 128 k-points, further k-points of its own for the field's response): 15 s on 16 vCPUs (AMD EPYC).", "pydefect, finite-size charge corrections, 20 runs: 2 to 7 s each on 4 vCPUs, summing to 67 s.", "Its runs, timed or not, include those on the perfect crystal, and any on an element, but not those behind its hull of competing phases."]}}